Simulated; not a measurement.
{"material": "amorphous Al₀.₅Ta₀.₅O₁.₄₅N₀.₃₆ on GaN", "family": "amorphous insulators on GaN and silicon carbide", "design": {"channel": "GaN", "host": "Al", "guest": "Ta", "share": 0.5, "nitrogen": 0.2}, "what": "one periodic stack of amorphous Al₀.₅Ta₀.₅O₁.₄₅N₀.₃₆ and GaN(0001), with two interfaces", "formula": "Al20Ga120Ta20H18N136O65", "method": "Quenched from the melt with the learned potential PET-MAD, and partly relaxed in r²SCAN with the channel's inner planes held. The barriers use this stack's line-up, HSE06 edges for the channel, and dielectric-dependent PBE0 edges for the vibrating glass. The channel is two mirrored halves, whose backs are capped with hydrogen and face each other across a gap.", "check_against_measurements": {"summary": "Barriers for holes were compared with 18 photoemission values from three groups, mostly of simple oxides on GaN. A change of insulator within one group's values was 0.63 eV off, against 1.03 eV for predicting no change, but among the metal oxides alone it was hardly better than predicting no change. Barriers for electrons failed the same check (1.6 eV off, no better than no change), and oxynitrides, the interface's own dipole and the other properties are unchecked.", "properties": {"barrier for holes": {"bar": "missed, with an error in a change of 0.63 eV, where 0.5 was allowed and predicting no change gives 1.03", "least_change_taken_as_resolved": "0.65 eV"}}, "failed": {"barrier for electrons": "an error in a change of 1.63 eV, against a bar of 0.50 and 1.60 for predicting no change"}}, "caveats": ["The hybrid's gaps of these glasses can miss those of real films by about 2 eV either way. Silica's is 9.9 eV against a measured 8.9 (Afanas'ev and Stesmans, 2000), and MgO's barriers on GaN are 2.3 eV for holes and 0.1 for electrons, against a measured 1.2 and 2.8 (Supardan and colleagues, 2019)."], "caution": "Some of these results are doubtful; see the notes after them.", "against_photoemission": "This very pair wasn't compared. In the check's Al₂O₃ on GaN, the insulator's conduction edge over the channel's valence edge is 0.13 eV above the median of 3 series of measurements (whose values span 0.8 eV), and the barrier for holes is within 0.1 eV of the median of 2 series of measurements (whose values span 0.8 eV). In the check's Al₀.₆₄Ti₀.₃₆O₁.₆₈ on GaN, the insulator's conduction edge over the channel's valence edge is 1.55 eV above one group's measured value, and the barrier for holes is 0.66 eV above one group's measured value. In the check's Ta₂O₅ on GaN, the insulator's conduction edge over the channel's valence edge is 0.78 eV above one group's measured value, and the barrier for holes is 0.44 eV above one group's measured value. Nitrogen moves the valence edge, and this design may miss by another amount.", "quench_ps": 13.8, "barriers_ev": {"electrons": 1.339, "holes": 0.278}, "r2scan_gap_at_one_k_point_ev": 2.021, "largest_force_left_ev_angstrom": 0.124, "structure_from_learned_potential": {"lattice_angstrom": [[9.567, 5.524, 0.0], [-9.567, 5.524, 0.0], [0.0, 0.0, 46.312]], "sites_fractional": [["Ga", 0.0002, 0.4938, 0.6042], ["Ga", 0.164, 0.8277, 0.6049], ["Ga", 0.0092, 0.9998, 0.6039], ["Ga", 0.1679, 0.3296, 0.6046], ["Ga", 0.3377, 0.6679, 0.6064], ["Ga", 0.3365, 0.1697, 0.6066], ["Ga", 0.5039, 0.5055, 0.6073], ["Ga", 0.6697, 0.8432, 0.6089], ["Ga", 0.4957, 0.9994, 0.6064], ["Ga", 0.665, 0.3331, 0.6062], ["Ga", 0.831, 0.669, 0.6051], ["Ga", 0.8355, 0.1682, 0.6044], ["N", 0.1678, 0.6633, 0.5919], ["N", 0.3295, 0.9976, 0.5926], ["N", 0.1717, 0.1669, 0.5904], ["N", 0.3347, 0.5001, 0.5929], ["N", 0.5024, 0.8368, 0.5925], ["N", 0.5015, 0.3375, 0.5917], ["N", 0.6668, 0.674, 0.5924], ["N", 0.8391, 0.0011, 0.593], ["N", 0.664, 0.1651, 0.5925], ["N", 0.8343, 0.5007, 0.5932], ["N", 0.9999, 0.8284, 0.5907], ["N", 0.0028, 0.3314, 0.5906], ["Ga", 0.1673, 0.6664, 0.5497], ["Ga", 0.3329, 0.0001, 0.55], ["Ga", 0.1678, 0.1668, 0.5491], ["Ga", 0.334, 0.5001, 0.5503], ["Ga", 0.5008, 0.8338, 0.5502], ["Ga", 0.4998, 0.3342, 0.55], ["Ga", 0.6661, 0.6678, 0.5503], ["Ga", 0.8335, 0.9991, 0.5502], ["Ga", 0.6657, 0.1664, 0.55], ["Ga", 0.8332, 0.5001, 0.55], ["Ga", 0.0, 0.8324, 0.5491], ["Ga", 0.0007, 0.3329, 0.549], ["N", 0.0, 0.5, 0.5359], ["N", 0.1667, 0.8333, 0.5359], ["N", 0.0, 0.0, 0.5359], ["N", 0.1667, 0.3333, 0.5359], ["N", 0.3333, 0.6667, 0.5359], ["N", 0.3333, 0.1667, 0.5359], ["N", 0.5, 0.5, 0.5359], ["N", 0.6667, 0.8333, 0.5359], ["N", 0.5, 0.0, 0.5359], ["N", 0.6667, 0.3333, 0.5359], ["N", 0.8333, 0.6667, 0.5359], ["N", 0.8333, 0.1667, 0.5359], ["Ga", 0.0, 0.5, 0.4937], ["Ga", 0.1667, 0.8333, 0.4937], ["Ga", 0.0, 0.0, 0.4937], ["Ga", 0.1667, 0.3333, 0.4937], ["Ga", 0.3333, 0.6667, 0.4937], ["Ga", 0.3333, 0.1667, 0.4937], ["Ga", 0.5, 0.5, 0.4937], ["Ga", 0.6667, 0.8333, 0.4937], ["Ga", 0.5, 0.0, 0.4937], ["Ga", 0.6667, 0.3333, 0.4937], ["Ga", 0.8333, 0.6667, 0.4937], ["Ga", 0.8333, 0.1667, 0.4937], ["N", 0.1667, 0.6667, 0.4799], ["N", 0.3333, 1.0, 0.4799], ["N", 0.1667, 0.1667, 0.4799], ["N", 0.3333, 0.5, 0.4799], ["N", 0.5, 0.8333, 0.4799], ["N", 0.5, 0.3333, 0.4799], ["N", 0.6667, 0.6667, 0.4799], ["N", 0.8333, 1.0, 0.4799], ["N", 0.6667, 0.1667, 0.4799], ["N", 0.8333, 0.5, 0.4799], ["N", 0.0, 0.8333, 0.4799], ["N", 1.0, 0.3333, 0.4799], ["Ga", 0.1667, 0.6667, 0.4376], ["Ga", 0.3333, 1.0, 0.4376], ["Ga", 0.1667, 0.1667, 0.4376], ["Ga", 0.3333, 0.5, 0.4376], ["Ga", 0.5, 0.8333, 0.4376], ["Ga", 0.5, 0.3333, 0.4376], ["Ga", 0.6667, 0.6667, 0.4376], ["Ga", 0.8333, 1.0, 0.4376], ["Ga", 0.6667, 0.1667, 0.4376], ["Ga", 0.8333, 0.5, 0.4376], ["Ga", 0.0, 0.8333, 0.4376], ["Ga", 1.0, 0.3333, 0.4376], ["N", 0.0, 0.5, 0.4238], ["N", 0.1667, 0.8333, 0.4238], ["N", 0.0, 0.0, 0.4238], ["N", 0.1667, 0.3333, 0.4238], ["N", 0.3333, 0.6667, 0.4238], ["N", 0.3333, 0.1667, 0.4238], ["N", 0.5, 0.5, 0.4238], ["N", 0.6667, 0.8333, 0.4238], ["N", 0.5, 0.0, 0.4238], ["N", 0.6667, 0.3333, 0.4238], ["N", 0.8333, 0.6667, 0.4238], ["N", 0.8333, 0.1667, 0.4238], ["Ga", 0.0, 0.5, 0.3815], ["Ga", 0.1667, 0.8333, 0.3815], ["Ga", 0.0, 0.0, 0.3815], ["Ga", 0.1667, 0.3333, 0.3815], ["Ga", 0.3333, 0.6667, 0.3815], ["Ga", 0.3333, 0.1667, 0.3815], ["Ga", 0.5, 0.5, 0.3815], ["Ga", 0.6667, 0.8333, 0.3815], ["Ga", 0.5, 0.0, 0.3815], ["Ga", 0.6667, 0.3333, 0.3815], ["Ga", 0.8333, 0.6667, 0.3815], ["Ga", 0.8333, 0.1667, 0.3815], ["N", 0.1667, 0.6667, 0.3677], ["N", 0.3333, 1.0, 0.3677], ["N", 0.1667, 0.1667, 0.3677], ["N", 0.3333, 0.5, 0.3677], ["N", 0.5, 0.8333, 0.3677], ["N", 0.5, 0.3333, 0.3677], ["N", 0.6667, 0.6667, 0.3677], ["N", 0.8333, 1.0, 0.3677], ["N", 0.6667, 0.1667, 0.3677], ["N", 0.8333, 0.5, 0.3677], ["N", 0.0, 0.8333, 0.3677], ["N", 1.0, 0.3333, 0.3677], ["H", 0.3333, 1.0, 0.3457], ["H", 0.1667, 0.1667, 0.3457], ["H", 0.3333, 0.5, 0.3457], ["H", 0.5, 0.8333, 0.3457], ["H", 0.6667, 0.6667, 0.3457], ["H", 0.6667, 0.1667, 0.3457], ["H", 0.8333, 0.5, 0.3457], ["H", 0.0, 0.8333, 0.3457], ["H", 1.0, 0.3333, 0.3457], ["Ga", 0.0039, 0.5036, 0.0022], ["Ga", 0.1683, 0.8412, 0.9995], ["Ga", 0.9986, 0.0008, 0.0002], ["Ga", 0.1693, 0.337, 0.0001], ["Ga", 0.3321, 0.6664, 0.0035], ["Ga", 0.3419, 0.1708, 0.9989], ["Ga", 0.5039, 0.5025, 0.9976], ["Ga", 0.6634, 0.8302, 0.9981], ["Ga", 0.4988, 0.9981, 0.9988], ["Ga", 0.6737, 0.3391, 0.0028], ["Ga", 0.8403, 0.6711, 1.0], ["Ga", 0.8338, 0.167, 0.001], ["N", 0.1665, 0.6733, 0.0145], ["N", 0.3373, 0.0036, 0.0134], ["N", 0.1709, 0.1685, 0.0119], ["N", 0.3378, 0.4998, 0.0138], ["N", 0.502, 0.8356, 0.0146], ["N", 0.5045, 0.3382, 0.0142], ["N", 0.6702, 0.6676, 0.0124], ["N", 0.8296, 0.9983, 0.0132], ["N", 0.6654, 0.1659, 0.013], ["N", 0.8384, 0.5052, 0.0151], ["N", 0.0018, 0.8374, 0.0148], ["N", 0.0012, 0.334, 0.0148], ["Ga", 0.1664, 0.6682, 0.0565], ["Ga", 0.3341, 0.0005, 0.0556], ["Ga", 0.1676, 0.1667, 0.0553], ["Ga", 0.3346, 0.4994, 0.056], ["Ga", 0.5014, 0.8346, 0.0562], ["Ga", 0.5, 0.3343, 0.056], ["Ga", 0.6669, 0.6666, 0.0551], ["Ga", 0.8323, 0.9989, 0.0557], ["Ga", 0.6659, 0.1657, 0.0559], ["Ga", 0.8342, 0.5014, 0.0568], ["Ga", 0.0003, 0.8336, 0.0562], ["Ga", 0.0003, 0.3333, 0.0565], ["N", 0.0, 0.5, 0.0699], ["N", 0.1667, 0.8333, 0.0699], ["N", 0.0, 0.0, 0.0699], ["N", 0.1667, 0.3333, 0.0699], ["N", 0.3333, 0.6667, 0.0699], ["N", 0.3333, 0.1667, 0.0699], ["N", 0.5, 0.5, 0.0699], ["N", 0.6667, 0.8333, 0.0699], ["N", 0.5, 0.0, 0.0699], ["N", 0.6667, 0.3333, 0.0699], ["N", 0.8333, 0.6667, 0.0699], ["N", 0.8333, 0.1667, 0.0699], ["Ga", 0.0, 0.5, 0.1122], ["Ga", 0.1667, 0.8333, 0.1122], ["Ga", 0.0, 0.0, 0.1122], ["Ga", 0.1667, 0.3333, 0.1122], ["Ga", 0.3333, 0.6667, 0.1122], ["Ga", 0.3333, 0.1667, 0.1122], ["Ga", 0.5, 0.5, 0.1122], ["Ga", 0.6667, 0.8333, 0.1122], ["Ga", 0.5, 0.0, 0.1122], ["Ga", 0.6667, 0.3333, 0.1122], ["Ga", 0.8333, 0.6667, 0.1122], ["Ga", 0.8333, 0.1667, 0.1122], ["N", 0.1667, 0.6667, 0.126], ["N", 0.3333, 1.0, 0.126], ["N", 0.1667, 0.1667, 0.126], ["N", 0.3333, 0.5, 0.126], ["N", 0.5, 0.8333, 0.126], ["N", 0.5, 0.3333, 0.126], ["N", 0.6667, 0.6667, 0.126], ["N", 0.8333, 1.0, 0.126], ["N", 0.6667, 0.1667, 0.126], ["N", 0.8333, 0.5, 0.126], ["N", 0.0, 0.8333, 0.126], ["N", 1.0, 0.3333, 0.126], ["Ga", 0.1667, 0.6667, 0.1682], ["Ga", 0.3333, 1.0, 0.1682], ["Ga", 0.1667, 0.1667, 0.1682], ["Ga", 0.3333, 0.5, 0.1682], ["Ga", 0.5, 0.8333, 0.1682], ["Ga", 0.5, 0.3333, 0.1682], ["Ga", 0.6667, 0.6667, 0.1682], ["Ga", 0.8333, 1.0, 0.1682], ["Ga", 0.6667, 0.1667, 0.1682], ["Ga", 0.8333, 0.5, 0.1682], ["Ga", 0.0, 0.8333, 0.1682], ["Ga", 1.0, 0.3333, 0.1682], ["N", 0.0, 0.5, 0.1821], ["N", 0.1667, 0.8333, 0.1821], ["N", 0.0, 0.0, 0.1821], ["N", 0.1667, 0.3333, 0.1821], ["N", 0.3333, 0.6667, 0.1821], ["N", 0.3333, 0.1667, 0.1821], ["N", 0.5, 0.5, 0.1821], ["N", 0.6667, 0.8333, 0.1821], ["N", 0.5, 0.0, 0.1821], ["N", 0.6667, 0.3333, 0.1821], ["N", 0.8333, 0.6667, 0.1821], ["N", 0.8333, 0.1667, 0.1821], ["Ga", 0.0, 0.5, 0.2243], ["Ga", 0.1667, 0.8333, 0.2243], ["Ga", 0.0, 0.0, 0.2243], ["Ga", 0.1667, 0.3333, 0.2243], ["Ga", 0.3333, 0.6667, 0.2243], ["Ga", 0.3333, 0.1667, 0.2243], ["Ga", 0.5, 0.5, 0.2243], ["Ga", 0.6667, 0.8333, 0.2243], ["Ga", 0.5, 0.0, 0.2243], ["Ga", 0.6667, 0.3333, 0.2243], ["Ga", 0.8333, 0.6667, 0.2243], ["Ga", 0.8333, 0.1667, 0.2243], ["N", 0.1667, 0.6667, 0.2381], ["N", 0.3333, 1.0, 0.2381], ["N", 0.1667, 0.1667, 0.2381], ["N", 0.3333, 0.5, 0.2381], ["N", 0.5, 0.8333, 0.2381], ["N", 0.5, 0.3333, 0.2381], ["N", 0.6667, 0.6667, 0.2381], ["N", 0.8333, 1.0, 0.2381], ["N", 0.6667, 0.1667, 0.2381], ["N", 0.8333, 0.5, 0.2381], ["N", 0.0, 0.8333, 0.2381], ["N", 1.0, 0.3333, 0.2381], ["H", 0.3333, 1.0, 0.2602], ["H", 0.1667, 0.1667, 0.2602], ["H", 0.3333, 0.5, 0.2602], ["H", 0.5, 0.8333, 0.2602], ["H", 0.6667, 0.6667, 0.2602], ["H", 0.6667, 0.1667, 0.2602], ["H", 0.8333, 0.5, 0.2602], ["H", 0.0, 0.8333, 0.2602], ["H", 1.0, 0.3333, 0.2602], ["N", 0.6601, 0.8536, 0.6511], ["O", 0.0548, 0.3256, 0.6942], ["O", 0.6186, 0.935, 0.9088], ["O", 0.1623, 0.2817, 0.6433], ["O", 0.4075, 0.2028, 0.9607], ["O", 0.0128, 0.8859, 0.8256], ["Al", 0.7963, 0.9626, 0.6818], ["O", 0.9143, 0.4039, 0.9132], ["N", 0.1995, 0.7752, 0.8037], ["O", 0.1618, 0.8899, 0.9613], ["Al", 0.524, 0.6357, 0.8441], ["N", 0.1077, 0.1819, 0.8463], ["Ta", 0.3006, 0.9477, 0.7797], ["O", 0.4601, 0.7479, 0.8314], ["O", 0.6153, 0.5435, 0.8256], ["Al", 0.8478, 0.7689, 0.7263], ["Al", 0.6818, 0.6984, 0.662], ["O", 0.4583, 0.973, 0.6471], ["Al", 0.0515, 0.7472, 0.8343], ["Ta", 0.6128, 0.7919, 0.7769], ["Ta", 0.4601, 0.7991, 0.9421], ["O", 0.984, 0.7735, 0.6968], ["O", 0.9558, 0.3025, 0.7501], ["O", 0.8223, 0.6092, 0.7388], ["O", 0.6366, 0.7005, 0.8752], ["O", 0.0219, 0.4715, 0.6444], ["O", 0.6187, 0.4464, 0.7002], ["N", 0.754, 0.0962, 0.6981], ["O", 0.3365, 0.5096, 0.7283], ["Al", 0.3556, 0.3613, 0.7301], ["O", 0.5645, 0.2368, 0.9101], ["N", 0.0431, 0.7132, 0.9133], ["N", 0.5388, 0.5267, 0.6482], ["O", 0.1063, 0.0148, 0.9058], ["O", 0.7388, 0.806, 0.7505], ["O", 0.4442, 0.7932, 0.7646], ["Ta", 0.5532, 0.349, 0.9412], ["Al", 0.7743, 0.533, 0.833], ["Al", 0.7734, 0.6648, 0.8888], ["O", 0.2216, 0.0009, 0.6881], ["N", 0.8603, 0.9897, 0.8671], ["O", 0.838, 0.7164, 0.6447], ["Al", 0.4908, 0.8418, 0.6641], ["O", 0.6116, 0.7911, 0.9595], ["Ta", 0.217, 0.3706, 0.8292], ["O", 0.5159, 0.484, 0.9576], ["O", 0.0186, 0.9398, 0.7382], ["O", 0.8511, 0.415, 0.6932], ["Al", 0.1257, 0.8938, 0.7177], ["Ta", 0.8797, 0.2752, 0.6791], ["O", 0.5128, 0.1429, 0.6953], ["Al", 0.3508, 0.8226, 0.8304], ["Ta", 0.8448, 0.1591, 0.775], ["Ta", 0.0375, 0.1124, 0.8838], ["O", 0.3318, 0.2931, 0.6942], ["N", 0.1805, 0.6024, 0.703], ["Al", 0.5056, 0.4367, 0.7932], ["N", 0.7759, 0.2032, 0.8077], ["Al", 0.2213, 0.7792, 0.896], ["O", 0.4846, 0.9659, 0.9583], ["N", 0.578, 0.0775, 0.8606], ["Al", 0.3829, 0.0546, 0.6689], ["Ta", 0.6226, 0.1955, 0.8269], ["O", 0.6955, 0.2956, 0.7402], ["Al", 0.722, 0.8699, 0.8929], ["Ta", 0.5347, 0.0587, 0.8986], ["Ta", 0.584, 0.0531, 0.7199], ["Ta", 0.9029, 0.553, 0.9316], ["Ta", 0.172, 0.1609, 0.669], ["N", 0.2295, 0.8491, 0.7415], ["O", 0.7055, 0.3747, 0.9625], ["O", 0.7558, 0.791, 0.6952], ["O", 0.9972, 0.4919, 0.962], ["O", 0.2015, 0.7727, 0.8576], ["O", 0.1262, 0.7747, 0.6464], ["O", 0.5573, 0.2965, 0.7982], ["N", 0.3384, 0.6826, 0.6476], ["O", 0.8873, 0.6817, 0.9606], ["O", 0.4757, 0.362, 0.7546], ["Al", 0.7614, 0.4551, 0.7203], ["O", 0.1468, 0.3506, 0.961], ["O", 0.5288, 0.6049, 0.7822], ["O", 0.1776, 0.2559, 0.7429], ["O", 0.1236, 0.463, 0.8164], ["O", 0.9683, 0.9747, 0.9611], ["O", 0.9404, 0.5852, 0.8136], ["O", 0.8446, 0.1888, 0.6431], ["O", 0.3591, 0.4855, 0.8537], ["O", 0.7274, 0.5222, 0.913], ["O", 0.6508, 0.3345, 0.6457], ["O", 0.028, 0.2426, 0.9075], ["Ta", 0.3036, 0.7301, 0.7344], ["O", 0.2184, 0.0561, 0.7795], ["Al", 0.5516, 0.2571, 0.7609], ["Ta", 0.0202, 0.8738, 0.9366], ["N", 0.4672, 0.8681, 0.7044], ["O", 0.3184, 0.6673, 0.9647], ["O", 0.7055, 0.3651, 0.8464], ["O", 0.3381, 0.726, 0.9091], ["O", 0.844, 0.1852, 0.9607], ["Ta", 0.5215, 0.3649, 0.6667], ["Al", 0.0061, 0.826, 0.6608], ["Al", 0.0922, 0.5829, 0.7955], ["O", 0.0727, 0.9869, 0.6408], ["O", 0.3237, 0.3548, 0.8013], ["O", 0.7373, 0.8682, 0.8108], ["O", 0.4702, 0.0744, 0.7555], ["N", 0.3535, 0.181, 0.6475], ["N", 0.973, 0.096, 0.7883], ["Al", 0.0957, 0.0908, 0.7611], ["O", 0.8319, 0.8143, 0.9117], ["N", 0.1577, 0.5657, 0.7595], ["Ta", 0.137, 0.4279, 0.7313], ["O", 0.9836, 0.0558, 0.6829], ["Ta", 0.9239, 0.9876, 0.825], ["Ta", 0.9897, 0.3246, 0.9409], ["Ta", 0.1622, 0.6292, 0.6635], ["O", 0.4363, 0.0007, 0.813], ["O", 0.6853, 0.017, 0.7563], ["O", 0.3436, 0.9605, 0.9003], ["O", 0.8737, 0.6649, 0.859]]}, "structure_after_r2scan": {"lattice_angstrom": [[9.567, 5.524, 0.0], [-9.567, 5.524, 0.0], [0.0, 0.0, 46.312]], "sites_fractional": [["Ga", 0.9983, 0.4925, 0.6043], ["Ga", 0.1625, 0.8266, 0.605], ["Ga", 0.0078, 0.9988, 0.604], ["Ga", 0.166, 0.3278, 0.605], ["Ga", 0.3347, 0.6657, 0.6066], ["Ga", 0.3347, 0.1678, 0.6068], ["Ga", 0.5025, 0.5036, 0.6075], ["Ga", 0.6674, 0.8412, 0.609], ["Ga", 0.4938, 0.9976, 0.6067], ["Ga", 0.6632, 0.3313, 0.6065], ["Ga", 0.8297, 0.6685, 0.6051], ["Ga", 0.8336, 0.1667, 0.6046], ["N", 0.1657, 0.6622, 0.5918], ["N", 0.3284, 0.9964, 0.5926], ["N", 0.1704, 0.1658, 0.5905], ["N", 0.3331, 0.4984, 0.5931], ["N", 0.5003, 0.835, 0.5926], ["N", 0.5002, 0.3359, 0.5919], ["N", 0.6653, 0.6725, 0.5924], ["N", 0.8374, 0.9998, 0.5931], ["N", 0.6624, 0.1636, 0.5927], ["N", 0.8325, 0.4995, 0.5934], ["N", 0.9989, 0.8277, 0.5907], ["N", 0.0012, 0.33, 0.5908], ["Ga", 0.1671, 0.6664, 0.5497], ["Ga", 0.3328, 0.0, 0.5502], ["Ga", 0.1679, 0.1669, 0.5493], ["Ga", 0.3338, 0.4999, 0.5504], ["Ga", 0.5006, 0.8338, 0.5504], ["Ga", 0.4997, 0.334, 0.5502], ["Ga", 0.6658, 0.6677, 0.5503], ["Ga", 0.8333, 0.999, 0.5503], ["Ga", 0.6654, 0.1661, 0.5502], ["Ga", 0.8328, 0.5, 0.5502], ["Ga", 1.0, 0.8324, 0.5492], ["Ga", 0.0007, 0.3328, 0.5492], ["N", 0.0, 0.5, 0.5359], ["N", 0.1667, 0.8333, 0.5359], ["N", 0.0, 0.0, 0.5359], ["N", 0.1667, 0.3333, 0.5359], ["N", 0.3333, 0.6667, 0.5359], ["N", 0.3333, 0.1667, 0.5359], ["N", 0.5, 0.5, 0.5359], ["N", 0.6667, 0.8333, 0.5359], ["N", 0.5, 0.0, 0.5359], ["N", 0.6667, 0.3333, 0.5359], ["N", 0.8333, 0.6667, 0.5359], ["N", 0.8333, 0.1667, 0.5359], ["Ga", 0.0, 0.5, 0.4937], ["Ga", 0.1667, 0.8333, 0.4937], ["Ga", 0.0, 0.0, 0.4937], ["Ga", 0.1667, 0.3333, 0.4937], ["Ga", 0.3333, 0.6667, 0.4937], ["Ga", 0.3333, 0.1667, 0.4937], ["Ga", 0.5, 0.5, 0.4937], ["Ga", 0.6667, 0.8333, 0.4937], ["Ga", 0.5, 0.0, 0.4937], ["Ga", 0.6667, 0.3333, 0.4937], ["Ga", 0.8333, 0.6667, 0.4937], ["Ga", 0.8333, 0.1667, 0.4937], ["N", 0.1667, 0.6667, 0.4799], ["N", 0.3333, 1.0, 0.4799], ["N", 0.1667, 0.1667, 0.4799], ["N", 0.3333, 0.5, 0.4799], ["N", 0.5, 0.8333, 0.4799], ["N", 0.5, 0.3333, 0.4799], ["N", 0.6667, 0.6667, 0.4799], ["N", 0.8333, 1.0, 0.4799], ["N", 0.6667, 0.1667, 0.4799], ["N", 0.8333, 0.5, 0.4799], ["N", 0.0, 0.8333, 0.4799], ["N", 1.0, 0.3333, 0.4799], ["Ga", 0.1667, 0.6667, 0.4376], ["Ga", 0.3333, 1.0, 0.4376], ["Ga", 0.1667, 0.1667, 0.4376], ["Ga", 0.3333, 0.5, 0.4376], ["Ga", 0.5, 0.8333, 0.4376], ["Ga", 0.5, 0.3333, 0.4376], ["Ga", 0.6667, 0.6667, 0.4376], ["Ga", 0.8333, 1.0, 0.4376], ["Ga", 0.6667, 0.1667, 0.4376], ["Ga", 0.8333, 0.5, 0.4376], ["Ga", 0.0, 0.8333, 0.4376], ["Ga", 1.0, 0.3333, 0.4376], ["N", 0.0, 0.5, 0.4238], ["N", 0.1667, 0.8333, 0.4238], ["N", 0.0, 0.0, 0.4238], ["N", 0.1667, 0.3333, 0.4238], ["N", 0.3333, 0.6667, 0.4238], ["N", 0.3333, 0.1667, 0.4238], ["N", 0.5, 0.5, 0.4238], ["N", 0.6667, 0.8333, 0.4238], ["N", 0.5, 0.0, 0.4238], ["N", 0.6667, 0.3333, 0.4238], ["N", 0.8333, 0.6667, 0.4238], ["N", 0.8333, 0.1667, 0.4238], ["Ga", 0.0, 0.5, 0.3815], ["Ga", 0.1667, 0.8333, 0.3815], ["Ga", 0.0, 0.0, 0.3815], ["Ga", 0.1667, 0.3333, 0.3815], ["Ga", 0.3333, 0.6667, 0.3815], ["Ga", 0.3333, 0.1667, 0.3815], ["Ga", 0.5, 0.5, 0.3815], ["Ga", 0.6667, 0.8333, 0.3815], ["Ga", 0.5, 0.0, 0.3815], ["Ga", 0.6667, 0.3333, 0.3815], ["Ga", 0.8333, 0.6667, 0.3815], ["Ga", 0.8333, 0.1667, 0.3815], ["N", 0.1667, 0.6667, 0.3677], ["N", 0.3333, 1.0, 0.3677], ["N", 0.1667, 0.1667, 0.3677], ["N", 0.3333, 0.5, 0.3677], ["N", 0.5, 0.8333, 0.3677], ["N", 0.5, 0.3333, 0.3677], ["N", 0.6667, 0.6667, 0.3677], ["N", 0.8333, 1.0, 0.3677], ["N", 0.6667, 0.1667, 0.3677], ["N", 0.8333, 0.5, 0.3677], ["N", 0.0, 0.8333, 0.3677], ["N", 1.0, 0.3333, 0.3677], ["H", 0.3333, 1.0, 0.3457], ["H", 0.1667, 0.1667, 0.3457], ["H", 0.3333, 0.5, 0.3457], ["H", 0.5, 0.8333, 0.3457], ["H", 0.6667, 0.6667, 0.3457], ["H", 0.6667, 0.1667, 0.3457], ["H", 0.8333, 0.5, 0.3457], ["H", 0.0, 0.8333, 0.3457], ["H", 1.0, 0.3333, 0.3457], ["Ga", 0.0023, 0.5026, 0.0019], ["Ga", 0.1668, 0.8408, 0.9992], ["Ga", 0.9967, 0.9993, 1.0], ["Ga", 0.1676, 0.3362, 0.9998], ["Ga", 0.3308, 0.6656, 0.0033], ["Ga", 0.3401, 0.17, 0.9988], ["Ga", 0.5022, 0.5014, 0.9976], ["Ga", 0.6617, 0.8287, 0.9978], ["Ga", 0.497, 0.9969, 0.9986], ["Ga", 0.6716, 0.338, 0.0026], ["Ga", 0.8388, 0.67, 0.9996], ["Ga", 0.8321, 0.1661, 0.0009], ["N", 0.1652, 0.6727, 0.0142], ["N", 0.3358, 0.0028, 0.0133], ["N", 0.1691, 0.1676, 0.0118], ["N", 0.3362, 0.499, 0.0137], ["N", 0.5008, 0.8348, 0.0145], ["N", 0.5031, 0.3372, 0.0143], ["N", 0.6691, 0.6667, 0.0123], ["N", 0.8281, 0.9974, 0.0131], ["N", 0.664, 0.1652, 0.0129], ["N", 0.837, 0.5042, 0.0149], ["N", 0.0004, 0.8364, 0.0147], ["N", 0.9997, 0.3334, 0.0147], ["Ga", 0.1662, 0.6683, 0.0563], ["Ga", 0.3339, 0.0004, 0.0555], ["Ga", 0.1673, 0.1666, 0.0551], ["Ga", 0.3343, 0.4992, 0.0559], ["Ga", 0.5012, 0.8346, 0.0561], ["Ga", 0.4998, 0.3342, 0.056], ["Ga", 0.6669, 0.6666, 0.055], ["Ga", 0.832, 0.9988, 0.0556], ["Ga", 0.6657, 0.1656, 0.0558], ["Ga", 0.8341, 0.5014, 0.0566], ["Ga", 0.0001, 0.8335, 0.0561], ["Ga", 0.0001, 0.3333, 0.0564], ["N", 0.0, 0.5, 0.0699], ["N", 0.1667, 0.8333, 0.0699], ["N", 0.0, 0.0, 0.0699], ["N", 0.1667, 0.3333, 0.0699], ["N", 0.3333, 0.6667, 0.0699], ["N", 0.3333, 0.1667, 0.0699], ["N", 0.5, 0.5, 0.0699], ["N", 0.6667, 0.8333, 0.0699], ["N", 0.5, 0.0, 0.0699], ["N", 0.6667, 0.3333, 0.0699], ["N", 0.8333, 0.6667, 0.0699], ["N", 0.8333, 0.1667, 0.0699], ["Ga", 0.0, 0.5, 0.1122], ["Ga", 0.1667, 0.8333, 0.1122], ["Ga", 0.0, 0.0, 0.1122], ["Ga", 0.1667, 0.3333, 0.1122], ["Ga", 0.3333, 0.6667, 0.1122], ["Ga", 0.3333, 0.1667, 0.1122], ["Ga", 0.5, 0.5, 0.1122], ["Ga", 0.6667, 0.8333, 0.1122], ["Ga", 0.5, 0.0, 0.1122], ["Ga", 0.6667, 0.3333, 0.1122], ["Ga", 0.8333, 0.6667, 0.1122], ["Ga", 0.8333, 0.1667, 0.1122], ["N", 0.1667, 0.6667, 0.126], ["N", 0.3333, 1.0, 0.126], ["N", 0.1667, 0.1667, 0.126], ["N", 0.3333, 0.5, 0.126], ["N", 0.5, 0.8333, 0.126], ["N", 0.5, 0.3333, 0.126], ["N", 0.6667, 0.6667, 0.126], ["N", 0.8333, 1.0, 0.126], ["N", 0.6667, 0.1667, 0.126], ["N", 0.8333, 0.5, 0.126], ["N", 0.0, 0.8333, 0.126], ["N", 1.0, 0.3333, 0.126], ["Ga", 0.1667, 0.6667, 0.1682], ["Ga", 0.3333, 1.0, 0.1682], ["Ga", 0.1667, 0.1667, 0.1682], ["Ga", 0.3333, 0.5, 0.1682], ["Ga", 0.5, 0.8333, 0.1682], ["Ga", 0.5, 0.3333, 0.1682], ["Ga", 0.6667, 0.6667, 0.1682], ["Ga", 0.8333, 1.0, 0.1682], ["Ga", 0.6667, 0.1667, 0.1682], ["Ga", 0.8333, 0.5, 0.1682], ["Ga", 0.0, 0.8333, 0.1682], ["Ga", 1.0, 0.3333, 0.1682], ["N", 0.0, 0.5, 0.1821], ["N", 0.1667, 0.8333, 0.1821], ["N", 0.0, 0.0, 0.1821], ["N", 0.1667, 0.3333, 0.1821], ["N", 0.3333, 0.6667, 0.1821], ["N", 0.3333, 0.1667, 0.1821], ["N", 0.5, 0.5, 0.1821], ["N", 0.6667, 0.8333, 0.1821], ["N", 0.5, 0.0, 0.1821], ["N", 0.6667, 0.3333, 0.1821], ["N", 0.8333, 0.6667, 0.1821], ["N", 0.8333, 0.1667, 0.1821], ["Ga", 0.0, 0.5, 0.2243], ["Ga", 0.1667, 0.8333, 0.2243], ["Ga", 0.0, 0.0, 0.2243], ["Ga", 0.1667, 0.3333, 0.2243], ["Ga", 0.3333, 0.6667, 0.2243], ["Ga", 0.3333, 0.1667, 0.2243], ["Ga", 0.5, 0.5, 0.2243], ["Ga", 0.6667, 0.8333, 0.2243], ["Ga", 0.5, 0.0, 0.2243], ["Ga", 0.6667, 0.3333, 0.2243], ["Ga", 0.8333, 0.6667, 0.2243], ["Ga", 0.8333, 0.1667, 0.2243], ["N", 0.1667, 0.6667, 0.2381], ["N", 0.3333, 1.0, 0.2381], ["N", 0.1667, 0.1667, 0.2381], ["N", 0.3333, 0.5, 0.2381], ["N", 0.5, 0.8333, 0.2381], ["N", 0.5, 0.3333, 0.2381], ["N", 0.6667, 0.6667, 0.2381], ["N", 0.8333, 1.0, 0.2381], ["N", 0.6667, 0.1667, 0.2381], ["N", 0.8333, 0.5, 0.2381], ["N", 0.0, 0.8333, 0.2381], ["N", 1.0, 0.3333, 0.2381], ["H", 0.3333, 1.0, 0.2602], ["H", 0.1667, 0.1667, 0.2602], ["H", 0.3333, 0.5, 0.2602], ["H", 0.5, 0.8333, 0.2602], ["H", 0.6667, 0.6667, 0.2602], ["H", 0.6667, 0.1667, 0.2602], ["H", 0.8333, 0.5, 0.2602], ["H", 0.0, 0.8333, 0.2602], ["H", 1.0, 0.3333, 0.2602], ["N", 0.6545, 0.8494, 0.6511], ["O", 0.0442, 0.3144, 0.6945], ["O", 0.6122, 0.9285, 0.9087], ["O", 0.1595, 0.2793, 0.6437], ["O", 0.4032, 0.2002, 0.9607], ["O", 0.0037, 0.878, 0.8258], ["Al", 0.7894, 0.9576, 0.6821], ["O", 0.9085, 0.3992, 0.9131], ["N", 0.1901, 0.7666, 0.8032], ["O", 0.1583, 0.8863, 0.9609], ["Al", 0.5171, 0.6289, 0.8435], ["N", 0.0985, 0.1739, 0.846], ["Ta", 0.291, 0.9397, 0.7796], ["O", 0.4515, 0.7403, 0.8306], ["O", 0.6066, 0.5327, 0.8258], ["Al", 0.8391, 0.7616, 0.7266], ["Al", 0.6779, 0.6953, 0.6621], ["O", 0.454, 0.9698, 0.6473], ["Al", 0.0418, 0.7383, 0.8341], ["Ta", 0.6014, 0.781, 0.7776], ["Ta", 0.4558, 0.7948, 0.9419], ["O", 0.9784, 0.7678, 0.6965], ["O", 0.9484, 0.2962, 0.7509], ["O", 0.8198, 0.605, 0.7392], ["O", 0.6297, 0.6946, 0.8748], ["O", 0.0174, 0.4696, 0.6444], ["O", 0.6158, 0.4412, 0.7006], ["N", 0.7464, 0.0894, 0.6985], ["O", 0.3267, 0.4997, 0.7295], ["Al", 0.3444, 0.351, 0.7308], ["O", 0.5563, 0.2302, 0.9102], ["N", 0.0373, 0.7081, 0.9131], ["N", 0.5363, 0.5236, 0.6484], ["O", 0.0987, 0.0079, 0.9055], ["O", 0.7246, 0.7916, 0.7509], ["O", 0.435, 0.7866, 0.7644], ["Ta", 0.5482, 0.3463, 0.9408], ["Al", 0.766, 0.5225, 0.8329], ["Al", 0.7661, 0.6587, 0.8884], ["O", 0.2163, 0.9975, 0.6885], ["N", 0.8514, 0.9833, 0.8668], ["O", 0.8355, 0.7173, 0.6445], ["Al", 0.484, 0.8359, 0.6641], ["O", 0.6079, 0.7883, 0.9594], ["Ta", 0.2091, 0.3644, 0.8292], ["O", 0.5117, 0.4808, 0.9578], ["O", 0.007, 0.9304, 0.7382], ["O", 0.848, 0.4119, 0.6941], ["Al", 0.1174, 0.888, 0.7177], ["Ta", 0.87, 0.2684, 0.6796], ["O", 0.5074, 0.1365, 0.696], ["Al", 0.3408, 0.8137, 0.83], ["Ta", 0.8344, 0.1505, 0.7753], ["Ta", 0.0285, 0.1058, 0.8835], ["O", 0.3286, 0.2898, 0.6943], ["N", 0.1743, 0.5932, 0.7029], ["Al", 0.4949, 0.4264, 0.7938], ["N", 0.7651, 0.187, 0.8089], ["Al", 0.2154, 0.7742, 0.8957], ["O", 0.4788, 0.9603, 0.9584], ["N", 0.5661, 0.0681, 0.861], ["Al", 0.3786, 0.0512, 0.6693], ["Ta", 0.612, 0.1843, 0.8271], ["O", 0.6917, 0.2933, 0.7417], ["Al", 0.7155, 0.8638, 0.8926], ["Ta", 0.5256, 0.0516, 0.8991], ["Ta", 0.5738, 0.0413, 0.7202], ["Ta", 0.8971, 0.5476, 0.9312], ["Ta", 0.1665, 0.1571, 0.6694], ["N", 0.2212, 0.8428, 0.7414], ["O", 0.6991, 0.3699, 0.9624], ["O", 0.749, 0.7857, 0.6955], ["O", 0.9924, 0.4883, 0.9618], ["O", 0.1935, 0.7657, 0.8573], ["O", 0.1232, 0.7742, 0.6463], ["O", 0.5467, 0.286, 0.7985], ["N", 0.3305, 0.6788, 0.6476], ["O", 0.8823, 0.6785, 0.9602], ["O", 0.4669, 0.3541, 0.7549], ["Al", 0.7569, 0.4498, 0.7212], ["O", 0.1425, 0.3461, 0.9608], ["O", 0.514, 0.5943, 0.7836], ["O", 0.1664, 0.2435, 0.7424], ["O", 0.1156, 0.4555, 0.8158], ["O", 0.9648, 0.9713, 0.961], ["O", 0.931, 0.5758, 0.8134], ["O", 0.8395, 0.1843, 0.6434], ["O", 0.3521, 0.4789, 0.8535], ["O", 0.7205, 0.5169, 0.9129], ["O", 0.645, 0.329, 0.646], ["O", 0.0191, 0.2357, 0.9074], ["Ta", 0.292, 0.7206, 0.7349], ["O", 0.2085, 0.0478, 0.7793], ["Al", 0.5437, 0.2496, 0.7611], ["Ta", 0.0158, 0.87, 0.9365], ["N", 0.4584, 0.8594, 0.704], ["O", 0.3152, 0.6621, 0.9645], ["O", 0.6977, 0.3545, 0.8463], ["O", 0.3324, 0.7213, 0.9089], ["O", 0.8391, 0.1808, 0.9606], ["Ta", 0.5176, 0.3622, 0.6672], ["Al", 0.0036, 0.8259, 0.6609], ["Al", 0.0817, 0.5738, 0.7951], ["O", 0.0716, 0.9866, 0.6407], ["O", 0.3121, 0.3428, 0.8014], ["O", 0.7274, 0.8558, 0.8111], ["O", 0.4631, 0.0679, 0.7555], ["N", 0.3502, 0.1778, 0.6478], ["N", 0.9621, 0.0871, 0.7883], ["Al", 0.0839, 0.0807, 0.7614], ["O", 0.8255, 0.8077, 0.9114], ["N", 0.1465, 0.5604, 0.7588], ["Ta", 0.1272, 0.419, 0.7314], ["O", 0.9762, 0.0484, 0.6825], ["Ta", 0.9144, 0.9793, 0.8252], ["Ta", 0.985, 0.32, 0.9408], ["Ta", 0.1553, 0.6256, 0.6637], ["O", 0.4268, 0.9916, 0.8128], ["O", 0.6764, 0.0082, 0.7562], ["O", 0.3344, 0.9552, 0.9006], ["O", 0.865, 0.6553, 0.8588]]}, "definitions": "The barrier for holes is the channel's valence edge less the insulator's, and that for electrons is the insulator's conduction edge less the channel's. By our own rule, the glass's valence edge passes over one filled level for every 20 anions, which in oxides usually puts it 0.2 to 0.7 eV under the highest, and with nitrogen can put it further. Its conduction edge passes over up to as many empty levels that are spread over fewer than ten atoms.", "notes_on_the_results": {"known_limit": "Against 12 measured cases on GaN and SiC, ten of this method's conduction edges were within about 0.8 eV, as often high as low. MgO's was about 3 eV too low, and that of an oxide of Al and Ti 1.5 eV too high. So a change in the barrier for electrons between insulators was no better than predicting none. "}, "run_times": ["r²SCAN and HSE06 on the channel's crystal (4 atoms): 11 s on 16 vCPUs (Intel Xeon).", "melt, quench and vibrations of the glass with PET-MAD, 6 runs (107 atoms): 2,196 to 2,547 s each on 4 vCPUs (AMD EPYC).", "r²SCAN relaxation of the glass in the DFT code, 6 runs (107 atoms): 166 to 390 s each on 16 vCPUs (AMD EPYC, Intel Xeon).", "levels of the glass in the DFT code, once with HSE06 and twice with dielectric-dependent PBE0, 6 runs (107 atoms): 155 to 775 s each on 16 vCPUs (AMD EPYC, Intel Xeon).", "melt and quench of the insulator on the channel with PET-MAD, 10 runs (289 atoms): 1,052 to 3,709 s each on 16 vCPUs (AMD EPYC, Intel Xeon).", "r²SCAN relaxation of the stack in the DFT code, 10 runs (379 atoms): 379 to 1,660 s each on 16 vCPUs (AMD EPYC, Intel Xeon)."]}